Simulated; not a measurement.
{"formula": "TlMnO3", "space_group": "C2/c", "property": "refractive index and optical absorption", "method": {"name": "r²SCAN+U by independent particles, moved to HSE06's gap, without excitons, local fields, phonons or spin–orbit coupling", "program": "dft", "known_error": "We have no test on magnets, and in our tests on 54 other crystals with direct gaps over 1.2 eV, it missed the refractive index measured below the gap by 3% on average."}, "notes": ["HSE06 can hold up moments and open a false gap in a compound that is really a metal, as many with one d electron or a mixed valence are.", "The onsets share the error of HSE06's gap. In our tests on 44 magnetic insulators of 3d metals, HSE06 missed the measured gap, mostly an edge of absorption, by 0.7 eV on average, and was usually too wide.", "The remaining notes are on the crystal's structure and ground state.", "Another structure of this formula, one from the Materials Project in space group P6_3cm, lies 18 meV per atom below the crystal.", "In our tests on oxides, the gap in r²SCAN with a U missed measured ones by 0.5 eV on average, and was about as often too wide as too narrow.", "r²SCAN+U can choose the wrong magnetic order, or give one to a crystal that really has none.", "With a U, an order of the d orbitals can distort a crystal far more than it really does."], "caution": "Some of these results are doubtful; see the notes after them.", "structure": {"cell": {"a": 9.124, "b": 5.721, "c": 5.529, "beta": 125.82}, "sites": [["Tl", "4e", 0, 0.2331, 0.25], ["Mn", "4c", 0.25, 0.25, 0], ["O", "4e", 0, 0.8475, 0.25], ["O", "8f", 0.2078, 0.4142, 0.2586]], "relaxed_in": "r²SCAN+U (U = 1.7 eV on Mn)", "starting_structure": "a calculated one from the Open Quantum Materials Database"}, "values": {"refractive_index_at_long_wavelengths": 2.67, "electronic_permittivity": 7.11, "refractive_index_at_589_nm": 3.19, "refractive_index_at_589_nm_by_polarisation": {"at 55° from a": 2.78, "along b": 3.33, "at 19° from c": 3.42}, "birefringence_at_long_wavelengths": 0.308, "birefringence_at_589_nm": 0.636, "abbe_number": null, "onset_of_direct_absorption_at_1_per_μm_eV": 1.44, "onset_above_band_gap_eV": 0.22, "onset_of_direct_absorption_at_10_per_μm_eV": 2.28, "direct_absorption_at_589_nm_per_μm": 4.0, "efficiency_of_an_ideal_solar_cell_0.5_μm_thick_by_direct_absorption_percent": 25.4}, "ground_state": {"method": "r²SCAN+U", "program": "dft", "energy_above_hull_meV_per_atom": 58, "magnetic_order": "antiferromagnetic"}, "notes_on_the_results": {"notes": ["Every transition is moved up by 0.81 eV, which makes the least direct gap 1.38 eV, as in HSE06. The band gap in HSE06 is 1.22 eV, and without phonons nothing is absorbed between the two.", "The transition across r²SCAN+U's least direct gap is forbidden or nearly so: its Kane energy 2|p|²/m is under 0.01 eV. The first transition at that point whose mean Kane energy is 1 eV or more lies 1.29 eV higher.", "Some polarisation reaches 1 per μm at 1.41 eV, and at 1.68 eV all of them do, a spread of 0.27 eV. The first polarisation lies along b and the last at 48° from a, 90° apart.", "Up to 8 eV, the mean ε₂, smoothed by 0.1 eV, has peaks of 6.5 at 2.9 eV, 6.4 at 5.1 eV and 6.6 at 5.9 eV.", "Light of 589 nm lies above the direct gap, so the index there is the real part of a complex one, which we haven't tested and which can change fast with the wavelength. The mean index rises by 0.0093 from 656 to 486 nm, for an Abbe number of 235.9, which doesn't count, since the crystal absorbs at or near those wavelengths.", "Sunlight (AM1.5G) offers 38.8 mA/cm² above the band gap of 1.22 eV, of which a film 500 nm thick on a mirror, with no reflection at its front, absorbs 29.9 by direct transitions. With only the radiative loss of a perfect absorber with that gap, a film's efficiency would be 25.4%. That is as uncertain as the absorption near the edge.", "The shift exceeds the gap that it corrects, so the strength of the absorption near the edge is uncertain. Where that absorption is strong, the index is uncertain too, even at long wavelengths. In a magnet one shift for all transitions is crude, and those within an ion's own shell, which colour many such crystals, are missing. If p, d or f levels of Tl form a band edge, spin–orbit coupling mixes them, which can brighten a weak or forbidden transition, though not one that parity forbids, and can shrink the spread between polarisations.", "The remaining notes are on the crystal's structure and ground state.", "The crystal's relaxation began in space group R-3c with 10 atoms in the primitive cell, and didn't keep that symmetry.", "Against the structure on which the magnetic orders were first compared, the lowest one's relaxation strains the crystal by up to 5.2% and shifts atoms by up to 0.20 Å."]}, "run_times": {"this_property": ["HSE06 single point with band energies (20 atoms, 36 k-points, bands at 5 k-points, spin-polarised): 53 s on 16 vCPUs (Intel Xeon).", "r²SCAN+U single point with independent-particle optics (20 atoms, 160 k-points, 80-point k-mesh for the optics, 166 bands, k·p interpolation between the k-points, spin-polarised): 91 s on 16 vCPUs (Intel Xeon).", "r²SCAN+U single point with independent-particle optics (20 atoms, 160 k-points, 1 k-point for the optics, 46 empty bands, spin-polarised): 71 s on 16 vCPUs (Intel Xeon).", "Together these used 57 vCPU-minutes."]}}